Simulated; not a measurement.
{"formula": "Ce2PrSmN4", "space_group": "P2/m", "property": "magnetic ground state among collinear orders", "method": {"name": "r²SCAN", "program": "our DFT code", "known_error": "On compounds of Ce, Yb and the actinides in our tests, it told rightly whether a magnet has a net moment or is an antiferromagnet in 29 of 41, and gave moments to 30 of 43 that have no magnetic order. Its competing phases and elements may have used any of our builds. Put on one zero, their energies agreed within 0.13 meV per atom in nine of ten, but about one magnetic run in fifty ended in another state."}, "notes": ["The moments are spins alone, and a site's is that within a sphere whose radius is about 0.4 of its atom's shortest bond.", "A label such as Ce1 counts that element's sites, in the structure's order.", "Pr and Sm are calculated as trivalent, with their 4f electrons held in the core, so those moments and levels are left out. Their PAW files are pslibrary's, regenerated with an added f projector that was set by agreement with VASP.", "r²SCAN leaves the 4f electron of trivalent Ce at the Fermi level, which can make an insulator a metal. A partly filled 4f shell has several states in r²SCAN, and a calculation can end in one that is up to 0.1 eV per atom above the lowest.", "r²SCAN can give a metal moments that are too large, or that the real one lacks, and can choose the wrong order.", "The moment on Ce is the spin alone, without the orbital moment, which opposes the spin and is usually larger."], "caution": "Some of these results are doubtful; see the notes after them.", "structure": {"cell": {"a": 6.242, "b": 3.601, "c": 6.243, "beta": 109.44}, "sites": [["Ce", "1a", 0, 0, 0], ["Ce", "1f", 0, 0.5, 0.5], ["Pr", "1e", 0.5, 0.5, 0], ["Sm", "1g", 0.5, 0, 0.5], ["N", "2m", 0.2377, 0, 0.7403], ["N", "2n", 0.2419, 0.5, 0.2526]], "relaxed_in": "r²SCAN", "starting_structure": "a calculated one from the Alexandria database"}, "values": {"magnetic_order_without_the_4f_moments_of_Pr_and_Sm": "antiferromagnetic", "kind_of_order_is_decided_in_this_method": true, "net_moment_without_the_4f_moments_of_Pr_and_Sm_μB_per_formula_unit": 0.0, "site_moments_without_the_4f_moments_of_Pr_and_Sm_μB": {"Ce1": [0.55, -0.55], "Ce2": [0.36, -0.36]}, "list_of_orders": [{"order": "the ground state's order (spins opposed in none of the Ce1–Ce1 pairs at 3.60 Å, none of the Ce2–Ce2 pairs at 3.60 Å, none of the Ce1–Ce2 pairs at 3.60 Å, half at 6.24 Å and half of the Ce1–Ce1 pairs at 6.24 Å)", "energy_meV_per_magnetic_atom": -3.3}, {"order": "parallel spins", "energy_meV_per_magnetic_atom": 0}, {"order": "spins opposed in none of the Ce1–Ce1 pairs at 3.60 Å, none of the Ce2–Ce2 pairs at 3.60 Å, half of the Ce1–Ce2 pairs at 3.60 Å, 3/4 at 6.24 Å and 3/4 of the Ce1–Ce1 pairs at 6.24 Å", "energy_meV_per_magnetic_atom": 5.5}, {"order": "spins opposed in all of the Ce1–Ce1 pairs at 3.60 Å, all of the Ce2–Ce2 pairs at 3.60 Å, half of the Ce1–Ce2 pairs at 3.60 Å, half at 6.24 Å and half of the Ce1–Ce1 pairs at 6.24 Å", "energy_meV_per_magnetic_atom": 12.8}]}, "ground_state": {"method": "r²SCAN", "program": "our DFT code", "energy_above_hull_meV_per_atom": 3}, "notes_on_the_results": {"notes": ["By their coarse meshes of k-points, the list's energies can be several meV off.", "Spins are parallel out to 3.60 Å, and opposed in half of the Ce1–Ce2 pairs at 6.24 Å and in half of the Ce1–Ce1 pairs at 6.24 Å. The spins form alternating (100) layers, 5.9 Å apart.", "This is the lowest state found from 14 collinear starts. The list's distances and energies, per Ce, are from rougher runs with fewer k-points, on the structure relaxed from parallel spins. With the full k-points, and relaxed only where that promised a gain, this state lies 4.2 meV per Ce below parallel spins. Relaxing this order promised next to no gain, so its structure is the one to which the parallel start relaxed. The list leaves out further states, from +7.9 up."]}}